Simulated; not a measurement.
{"formula": "HfZr3N4", "space_group": "R-3m", "property": "relaxed structure and formation energy", "method": {"name": "r²SCAN", "program": "dft", "known_error": "On compounds other than oxides and halides in our tests, it missed measured formation enthalpies by 0.06 eV per atom and volumes by 1.6% on average. Its competing phases and elements may have used any of our builds. Put on one zero, their energies agreed within 0.13 meV per atom in nine of ten, but about one magnetic run in fifty ended in another state."}, "notes": ["A learned potential took the relaxation's first steps, and DFT finished it. No distortion of lower symmetry was looked for, except any that an order of spins or orbitals brings, so the crystal may be unstable against one.", "The values with spin–orbit coupling rest on a further run, with no atom moved. All the others leave it out.", "The hull is built from a list of measured and predicted phases of these elements, in the same method. Most of those were relaxed by a learned potential and then loosely by DFT, which in a few left the potential's cell as it was.", "In our tests the cohesive energies of 22 transition metals missed by 0.4 eV per atom on average, and a compound carries its elements' errors in proportion.", "The states at the Fermi level are averaged over about 0.1 eV.", "A label such as Zr1 counts that element's sites, in the structure's order.", "The formation energy is relative to hcp Hf, ω-Zr (lower in r²SCAN than its usual form) and N₂ molecules.", "Our list of phases has no other structure of this formula, so none was compared."], "values": {"formation_energy_eV_per_atom": -1.928, "energy_above_hull_meV_per_atom": 33, "cohesive_energy_eV_per_atom": 7.25, "band_gap_eV": 0.0, "states_at_fermi_level_per_eV_per_atom": 0.3, "unenhanced_sommerfeld_coefficient_mJ_per_K2_per_mol_of_atoms": 0.72, "density_g_per_cm3": 8.83, "volume_Å3_per_atom": 11.94, "magnetic_order": "none", "formation_energy_with_spin_orbit_eV_per_atom": -1.927, "band_gap_with_spin_orbit_eV": 0.0, "states_at_fermi_level_with_spin_orbit_per_eV_per_atom": 0.3, "dimensions_of_bonding": 3, "is_polar": false, "nearest_neighbours_Å": {"Hf–N": 2.25, "Zr–N": 2.28}, "neighbours": {"Hf": "6 N at 2.25 Å, 6 Hf at 3.23 Å and 6 Zr at 3.23 Å [HfN₆ octahedron]", "Zr1": "6 N at 2.29 Å and 12 Zr (6 at 3.23 and 6 at 3.24 Å) [ZrN₆ octahedron]", "Zr2": "6 N (3 at 2.28 and 3 at 2.32 Å), 9 Zr (6 at 3.23 and 3 at 3.24 Å) and 3 Hf at 3.23 Å [ZrN₆ octahedron]", "N1": "6 Zr (3 at 2.28 and 3 at 2.29 Å)", "N2": "3 Hf at 2.25 Å and 3 Zr at 2.32 Å"}, "lowest_mixture_of_other_formulas": [{"formula": "ZrN", "space_group": "P6_3/mmc", "share_of_atoms": 0.5, "formation_energy_eV_per_atom": -1.953, "structure_is_from": "our own calculations"}, {"formula": "HfZrN2", "space_group": "P6_3/mmc", "share_of_atoms": 0.5, "formation_energy_eV_per_atom": -1.97, "structure_is_from": "Alexandria"}], "energy_above_that_mixture_meV_per_atom": 33}, "structure": {"cell": {"a": 3.231, "c": 31.705}, "sites": [["Hf", "3a", 0, 0, 0], ["Zr", "3b", 0, 0, 0.5], ["Zr", "6c", 0, 0, 0.2501], ["N", "6c", 0, 0, 0.1249], ["N", "6c", 0, 0, 0.3733]], "relaxed_in": "r²SCAN", "before_relaxation": {"source": "a calculated one from the Alexandria database", "space_group": "R-3m", "cell": {"a": 3.248, "c": 31.928}, "sites": [["Hf", "3a", 0, 0, 0], ["Zr", "3b", 0, 0, 0.5], ["Zr", "6c", 0, 0, 0.2502], ["N", "6c", 0, 0, 0.125], ["N", "6c", 0, 0, 0.3726]]}}, "notes_on_the_results": {"notes": ["Through its 6 N, Hf shares edges with 6 Hf and 6 Zr, and corners with 6 Zr. Through its 6 N, Zr1 shares edges with 12 Zr, and corners with 6 Zr (Zr–N–Zr 180°). Through its 6 N, Zr2 shares edges with 3 Hf and 9 Zr, and corners with 3 Hf and 3 Zr (Zr–N–Zr 180°).", "The ZrN in the mixture lies 16 meV per atom below a measured form, which is in space group Fm-3m (COD 1538058).", "The relaxed crystal is itself among the listed phases, one from Alexandria.", "No lower state came from starting with parallel spins."]}, "run_times": {"relaxation_and_ground_state": ["The learned potential PET-MAD, first guess at the structure, which DFT may not use (8 atoms): 13 s on 4 vCPUs (AMD EPYC).", "r²SCAN single point, 5 runs (8 atoms): from 5 s (432 k-points, spin-polarised, light settings) to 11 s (1,024 k-points) on 4 vCPUs (AMD EPYC), summing to 38 s.", "r²SCAN relaxation (8 atoms, 432 k-points, 5 steps): 6 s on 4 vCPUs (AMD EPYC 9R45).", "r²SCAN single point with band energies (8 atoms, 432 k-points, bands at 208 k-points): 14 s on 4 vCPUs (Intel Xeon 6975P-C).", "r²SCAN single point with density of states (8 atoms, 196 k-points, 1,568-point k-mesh for the density of states): 18 s on 4 vCPUs (Intel Xeon Platinum 8488C).", "r²SCAN+SOC single point with density of states (8 atoms, 196 k-points, 1,568-point k-mesh for the density of states): 3 s on one H100 GPU.", "Together these used 5.9 vCPU-minutes and 3 s of an H100."]}}